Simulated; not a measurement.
{"material": "amorphous SiO₂/largely crystalline HfO₂ with an oxide layer of 75% Gd and 25% B", "family": "dipole layers between amorphous silica and largely crystalline hafnia", "design": {"dopant": "B", "codopant": "Gd", "share": 75}, "added_cations_1e14_per_cm2": {"B": 1.81, "Gd": 5.44}, "method": "Learned potentials made this structure. NEP89 quenched the two films, and PET-MAD relaxed them, and then, with every mass set to 25 u, melted the middle of the stack at 5000 K, held it at 3200 K for 4.5 ps, cooled it to 1400 K in 9 ps and then to 100 K, and relaxed it. r²SCAN in VASP at 420 eV (PAW, Γ point, dipole correction) then relaxed it for up to 12 steps, towards 0.12 eV/Å. Atoms tagged 0 stayed where the potentials put them, and those tagged 2 moved as one body. A threshold shift is the vacuum step of a blank, which is the same stack with a layer of HfO₂, less this stack's. The learned potential is poor for open 4f shells, so it melted Y in place of Gd, and only the DFT relaxation tells the two apart. There Gd is trivalent, with its 4f electrons held in the core, so their levels are left out of the gap. Our DFT code has no PAW file of Eu, Gd or Yb with 4f in the core, so VASP calculated these cells. The undoped ones are our DFT code's.", "check_against_measurements": "This method missed its check: for six elements, differences between mean shifts were 0.32 V off, where 0.25 was allowed and predicting no change gives 0.44. That supports a large change's direction, and not its size. The other quantities are unchecked. No measured shift was compared for B. Measured with Gd alone, in other stacks: about −0.35 V from a cap of unknown dose, though +0.11 V without the gate's silicon overlayer (Caraveo-Frescas et al., Applied Physics Letters, 2012).", "limits": "There is no silicon channel, gate metal or fixed charge, and the layer was put at the interface by hand. The potentials have no explicit long-range electrostatics. PET-MAD's energies favour large dipoles more than r²SCAN's do, so it probably exaggerates differences between layers. The slab's free faces can set its gap. The melt's height is fixed by an assumed volume for each oxide, which the added thickness mostly repeats.", "note": "This is one small glass. Its step scatters from glass to glass by 0.6 to 1.2 V, depending on the layer, so only the mean of many is a prediction. A state's shares are of its weight inside VASP's PAW spheres, and another division would give other shares.", "zero_of_the_shifts": "The blank only adds HfO₂ to HfO₂, which should shift nothing, yet its vacuum step lies 0.26 ± 0.05 V from that of the stack with no layer, for an unknown cause. So the zero of these shifts is unsure by about that much, and those from the blank were mostly more negative than the measured ones.", "threshold_shift_of_all_cells_V": {"mean": -0.361, "standard_error": 0.087, "cells": 128, "mean_from_the_stack_with_no_layer": -0.096}, "r2SCAN": {"vacuum_step_hafnia_less_silica_eV": -2.406, "slab_gap_eV": 3.363, "highest_filled_state_shares": {"Si": 0.0, "O": 0.84, "Hf": 0.03, "B": 0.0, "Gd": 0.13}, "lowest_empty_state_shares": {"Si": 0.0, "O": 0.14, "Hf": 0.86, "B": 0.0, "Gd": 0.0}, "threshold_shift_V": 0.862, "largest_force_left_eV_per_angstrom": 0.145, "dopants": {"B": {"effective_coordination_number": 2.99, "oxygen_bond_angstrom": 1.373, "share_of_its_oxygens_on_Si": 0.17, "share_of_its_oxygens_on_Hf": 0.17}, "Gd": {"effective_coordination_number": 5.16, "oxygen_bond_angstrom": 2.268, "share_of_its_oxygens_on_Si": 0.25, "share_of_its_oxygens_on_Hf": 0.62}}, "Si_O_Si_bridges": 45, "oxygens_on_one_Si": 6, "O_O_bonds": 0}, "structure_from_the_learned_potentials": {"cell_angstrom": [10.5, 10.5, 29.0], "elements": "Si O Si Si Si O O O O Si O O Si O O O O O Si O O Si O O Si Si O Si O Si O O O O Si O O Si O Si O O O Si Si O Si Si Si O Si O O O Si O O O O O O O O Si O O O O O Si O O Hf O Hf O O O O O O Hf O O O Hf Hf O Hf O O Hf Hf Hf O O Hf O Hf O O Hf Hf Hf O Hf O O O Hf O O Hf Hf Hf O O O O O O Hf O O Hf O O O O O O O O O O Hf O O Hf Hf O O O O O O O O B O O O Gd Gd O Gd Gd O Gd O B O Gd O", "tags": "00001001110001000001110011011001110110111000011011000011100110111100100022121212221221212222211121112112212222112212212112211122222111111211111111111111111111111111", "positions_angstrom": [[8.664, 9.329, 6.318], [10.185, 8.838, 6.257], [7.684, 6.596, 6.171], [7.259, 2.282, 8.596], [7.878, 8.856, 11.689], [2.057, 10.131, 6.239], [5.978, 1.662, 7.803], [2.848, 5.65, 11.516], [4.529, 7.503, 12.366], [2.866, 2.36, 9.22], [9.453, 3.037, 5.324], [3.985, 9.291, 7.714], [4.941, 5.082, 6.344], [10.266, 0.086, 9.521], [10.035, 4.465, 7.573], [1.264, 8.725, 8.302], [8.048, 9.364, 7.838], [1.68, 3.224, 8.37], [7.469, 8.053, 8.637], [3.973, 10.148, 12.494], [3.681, 7.39, 9.79], [3.432, 10.489, 10.966], [6.226, 5.941, 5.828], [8.746, 0.332, 5.707], [5.28, 4.456, 9.319], [4.109, 6.532, 11.112], [8.416, 2.32, 7.481], [9.197, 0.871, 10.493], [4.091, 3.377, 9.442], [5.539, 1.998, 6.257], [4.389, 0.881, 5.987], [0.479, 6.413, 12.38], [0.046, 8.229, 10.659], [7.827, 1.323, 9.746], [3.386, 0.126, 7.028], [2.982, 1.554, 10.687], [0.714, 4.921, 10.111], [2.026, 5.938, 6.191], [8.667, 10.291, 11.647], [5.0, 8.959, 13.014], [6.728, 3.702, 9.211], [6.88, 1.986, 5.334], [7.811, 8.13, 5.569], [4.512, 8.522, 9.015], [0.859, 4.606, 8.487], [9.854, 2.008, 11.367], [2.005, 3.311, 14.049], [1.22, 8.806, 6.681], [1.291, 5.23, 11.636], [5.272, 5.488, 10.589], [9.922, 4.499, 5.944], [8.8, 5.603, 5.548], [1.813, 5.718, 7.792], [5.887, 7.891, 8.496], [10.41, 7.931, 12.273], [1.322, 4.002, 12.711], [6.487, 9.162, 12.413], [4.932, 5.23, 7.947], [3.539, 5.602, 5.725], [2.077, 9.692, 10.63], [3.599, 2.99, 13.807], [0.9, 5.006, 5.428], [4.63, 9.8, 10.07], [0.787, 9.324, 9.74], [7.748, 8.229, 10.2], [8.777, 7.823, 12.545], [4.967, 3.49, 6.033], [1.839, 7.519, 5.938], [9.194, 5.356, 15.686], [8.409, 1.913, 5.91], [7.998, 6.759, 7.785], [3.024, 1.074, 8.272], [6.236, 5.102, 22.15], [7.348, 3.352, 21.86], [3.939, 10.05, 19.642], [10.069, 10.35, 21.662], [2.246, 6.308, 17.383], [7.678, 1.603, 23.674], [9.246, 0.096, 15.109], [4.869, 1.6, 23.626], [10.068, 3.345, 21.658], [3.572, 10.35, 23.249], [8.746, 7.765, 15.896], [2.1, 10.349, 21.857], [7.349, 10.355, 21.86], [5.315, 6.852, 19.398], [0.984, 1.6, 22.139], [8.79, 4.507, 19.386], [0.986, 8.6, 22.142], [2.427, 8.601, 23.672], [2.427, 1.602, 23.665], [8.824, 3.35, 23.247], [0.986, 5.098, 22.14], [0.041, 3.478, 19.377], [3.267, 1.344, 16.508], [0.922, 5.17, 20.082], [6.237, 8.604, 22.148], [8.8, 1.111, 18.988], [1.936, 6.8, 19.256], [7.348, 10.437, 17.016], [4.82, 10.353, 21.666], [7.07, 3.374, 19.14], [9.023, 1.374, 16.665], [8.823, 10.352, 23.249], [7.68, 5.101, 23.676], [0.658, 5.666, 16.242], [10.121, 1.601, 23.618], [4.87, 5.101, 23.625], [2.098, 6.85, 21.858], [6.233, 1.603, 22.149], [8.774, 9.004, 19.378], [7.092, 6.234, 15.289], [3.572, 6.849, 23.25], [3.57, 3.35, 23.249], [7.174, 10.347, 19.032], [10.067, 6.849, 21.658], [4.87, 8.6, 23.622], [6.163, 5.028, 20.079], [2.427, 5.1, 23.671], [10.39, 6.628, 18.105], [6.392, 1.611, 19.986], [8.826, 6.85, 23.25], [7.68, 8.606, 23.676], [0.728, 1.631, 19.999], [3.875, 3.495, 19.747], [0.038, 2.719, 17.51], [4.819, 6.85, 21.665], [10.122, 5.098, 23.615], [4.819, 3.35, 21.667], [2.099, 3.352, 21.854], [10.122, 8.595, 23.618], [7.318, 6.997, 18.53], [3.526, 8.065, 19.556], [6.03, 8.775, 20.064], [2.079, 10.177, 18.811], [9.048, 6.929, 19.46], [3.6, 5.524, 19.552], [7.348, 6.854, 21.866], [10.474, 10.229, 19.388], [1.951, 1.518, 17.875], [3.486, 1.553, 19.576], [5.159, 10.148, 18.092], [2.236, 3.504, 18.496], [0.954, 7.101, 15.148], [5.006, 6.74, 17.421], [0.426, 9.097, 13.265], [4.999, 4.399, 15.162], [7.557, 2.896, 17.29], [8.421, 6.481, 15.568], [1.207, 1.957, 14.31], [0.732, 8.37, 20.041], [5.715, 2.25, 14.712], [0.076, 9.007, 15.465], [3.824, 4.91, 16.913], [5.145, 3.56, 18.247], [6.518, 7.988, 16.42], [7.292, 3.938, 15.405], [5.174, 9.105, 14.668], [9.9, 1.311, 13.424], [0.167, 0.108, 17.344], [4.73, 3.208, 14.527], [8.825, 2.55, 14.956], [5.138, 0.544, 15.963], [1.962, 4.322, 15.386]]}, "structure_after_r2SCAN": {"cell_angstrom": [10.5, 10.5, 29.0], "elements": "Si O Si Si Si O O O O Si O O Si O O O O O Si O O Si O O Si Si O Si O Si O O O O Si O O Si O Si O O O Si Si O Si Si Si O Si O O O Si O O O O O O O O Si O O O O O Si O O Hf O Hf O O O O O O Hf O O O Hf Hf O Hf O O Hf Hf Hf O O Hf O Hf O O Hf Hf Hf O Hf O O O Hf O O Hf Hf Hf O O O O O O Hf O O Hf O O O O O O O O O O Hf O O Hf Hf O O O O O O O O B O O O Gd Gd O Gd Gd O Gd O B O Gd O", "tags": "00001001110001000001110011011001110110111000011011000011100110111100100022121212221221212222211121112112212222112212212112211122222111111211111111111111111111111111", "positions_angstrom": [[8.664, 9.329, 6.318], [10.185, 8.838, 6.257], [7.684, 6.596, 6.171], [7.259, 2.282, 8.596], [7.82, 8.77, 11.668], [2.057, 10.131, 6.239], [5.978, 1.662, 7.803], [2.765, 5.577, 11.415], [4.425, 7.423, 12.302], [2.853, 2.356, 9.212], [9.453, 3.037, 5.324], [3.985, 9.291, 7.714], [4.941, 5.082, 6.344], [10.189, -0.008, 9.452], [10.035, 4.465, 7.573], [1.264, 8.725, 8.302], [8.048, 9.364, 7.838], [1.68, 3.224, 8.37], [7.469, 8.053, 8.637], [3.9, 10.086, 12.477], [3.651, 7.372, 9.739], [3.365, 10.477, 10.96], [6.226, 5.941, 5.828], [8.746, 0.332, 5.707], [5.275, 4.434, 9.304], [4.031, 6.467, 11.04], [8.416, 2.32, 7.481], [9.138, 0.794, 10.413], [4.1, 3.344, 9.431], [5.539, 1.998, 6.257], [4.389, 0.881, 5.987], [0.374, 6.262, 12.285], [0.014, 8.131, 10.582], [7.762, 1.276, 9.726], [3.386, 0.126, 7.028], [2.927, 1.542, 10.676], [0.611, 4.882, 10.064], [2.026, 5.938, 6.191], [8.616, 10.19, 11.56], [4.909, 8.862, 12.915], [6.736, 3.699, 9.216], [6.88, 1.986, 5.334], [7.811, 8.13, 5.569], [4.512, 8.522, 9.015], [0.859, 4.606, 8.487], [9.852, 1.894, 11.284], [1.986, 3.002, 13.746], [1.22, 8.806, 6.681], [1.226, 5.111, 11.559], [5.234, 5.455, 10.577], [9.922, 4.499, 5.944], [8.8, 5.603, 5.548], [1.813, 5.718, 7.792], [5.887, 7.891, 8.496], [10.357, 7.784, 12.17], [1.254, 3.815, 12.526], [6.417, 9.076, 12.359], [4.932, 5.23, 7.947], [3.539, 5.602, 5.725], [1.997, 9.69, 10.641], [3.558, 2.746, 13.377], [0.9, 5.006, 5.428], [4.577, 9.784, 10.084], [0.746, 9.278, 9.718], [7.733, 8.145, 10.193], [8.734, 7.734, 12.508], [4.967, 3.49, 6.033], [1.839, 7.519, 5.938], [9.088, 5.006, 15.337], [8.409, 1.913, 5.91], [7.998, 6.759, 7.785], [3.024, 1.074, 8.272], [6.068, 4.559, 21.761], [7.18, 2.809, 21.471], [3.756, 9.528, 19.267], [9.901, 9.806, 21.273], [2.108, 5.853, 17.076], [7.51, 1.06, 23.285], [9.035, -0.33, 14.867], [4.701, 1.056, 23.237], [9.9, 2.802, 21.269], [3.404, 9.806, 22.86], [8.596, 7.386, 15.678], [1.932, 9.805, 21.468], [7.181, 9.811, 21.471], [5.175, 6.324, 19.05], [0.816, 1.056, 21.75], [8.616, 3.957, 19.002], [0.818, 8.056, 21.753], [2.26, 8.057, 23.282], [2.259, 1.059, 23.276], [8.656, 2.806, 22.858], [0.818, 4.555, 21.751], [-0.126, 2.962, 19.035], [3.172, 1.038, 16.261], [0.738, 4.665, 19.723], [6.069, 8.06, 21.759], [8.627, 0.657, 18.705], [1.805, 6.283, 18.936], [7.214, 10.008, 16.764], [4.652, 9.809, 21.277], [6.898, 2.84, 18.765], [8.853, 0.952, 16.378], [8.655, 9.808, 22.86], [7.512, 4.557, 23.287], [0.534, 5.251, 15.921], [9.954, 1.057, 23.229], [4.702, 4.558, 23.236], [1.93, 6.306, 21.469], [6.066, 1.059, 21.76], [8.644, 8.5, 18.997], [6.975, 5.887, 14.924], [3.404, 6.305, 22.861], [3.402, 2.806, 22.86], [7.034, 9.844, 18.743], [9.899, 6.305, 21.269], [4.702, 8.056, 23.232], [5.99, 4.473, 19.706], [2.259, 4.556, 23.282], [10.234, 6.133, 17.754], [6.216, 1.093, 19.636], [8.658, 6.306, 22.861], [7.512, 8.062, 23.286], [0.581, 1.097, 19.635], [3.691, 2.955, 19.399], [-0.123, 2.259, 17.184], [4.651, 6.307, 21.276], [9.954, 4.554, 23.226], [4.651, 2.806, 21.277], [1.931, 2.808, 21.464], [9.954, 8.052, 23.229], [7.174, 6.439, 18.236], [3.379, 7.546, 19.222], [5.905, 8.227, 19.704], [1.926, 9.645, 18.398], [8.902, 6.418, 19.104], [3.45, 4.991, 19.18], [7.18, 6.31, 21.476], [10.329, 9.721, 19.05], [1.779, 1.04, 17.555], [3.288, 1.019, 19.262], [5.027, 9.65, 17.793], [2.031, 2.989, 18.224], [0.824, 6.714, 14.88], [4.863, 6.27, 17.1], [0.406, 8.951, 13.145], [4.95, 4.018, 14.842], [7.306, 2.394, 16.881], [8.289, 6.126, 15.26], [1.29, 1.61, 14.04], [0.591, 7.864, 19.686], [5.667, 1.902, 14.23], [-0.056, 8.626, 15.322], [3.696, 4.417, 16.585], [4.965, 2.967, 17.911], [6.332, 7.629, 16.109], [7.26, 3.565, 14.954], [5.057, 8.902, 14.559], [9.968, 0.895, 13.24], [0.006, -0.287, 17.058], [4.69, 2.879, 14.111], [8.857, 2.158, 14.729], [5.138, 0.358, 15.77], [1.913, 3.954, 15.114]]}, "run_times": ["melt and quench of 2 cells with the learned potential PET-MAD, 64 runs (164 atoms): 2,567 to 9,556 s each on 4 vCPUs (AMD EPYC, Intel Xeon).", "r²SCAN relaxation in VASP, 128 runs (164 atoms): 756 to 5,720 s each on 16 vCPUs (AMD EPYC, Intel Xeon).", "HSE06 single point in VASP, 4 runs (164 atoms): 1,456 to 2,248 s each on 16 vCPUs (AMD EPYC, Intel Xeon)."]}